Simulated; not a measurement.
{"material": "Nb(110) on V₂C(111) (ζ-Fe₂N structure)", "family": "metal films on conducting carbides and nitrides", "design": {"metal": "Nb(110)", "substrate": "V2C(111)"}, "interface": "Nb(110) on V₂C(111) (ζ-Fe₂N structure)", "metal_structure": "bcc", "model": "A clean film on a clean face, at 0 K. It is strained to a common cell with at least six of its atoms to a layer, and never to a smaller one or a multiple of that, even where the two lattices match, so it usually meets the face at many different sites. The work of adhesion is the work to part them, or twice the metal's surface energy if that is less. The contact angle follows from it by the Young–Dupré equation.", "method": "r²SCAN+rVV10 with PAW at 450 eV, in the DFT code. The learned potential PET-MAD searched for the face's reconstruction and the film's placing, and DFT relaxed the lowest that it found, with the ceramic's lower half held and the film's outer layers rigid. There is no dipole correction. Each material's crystal and surface energy, and an insulator's band edges, were calculated once beforehand, and aren't among this design's timed runs.", "check_against_measurements": {"summary": "The work of adhesion was compared with published wetting, mostly read at second hand (Samsonov 1980, Xiao 1996, Nicholas 1998, Frage 2002, and others). Nearly all is of liquid drops, whose works were divided by 0.78, the median ratio of the liquids' measured tensions to the calculated surface energies. Only six pairs on these crystals were scored, too few for a verdict. Changes between Ag, Cu, Co and Ni on TiN were 0.89 J/m² off, against 1.68 for predicting none. The one change of substrate was 2.7 J/m² off, against a single doubtful angle for Co on ZrN, so the least change is supported only for a change of metal. On TiN and TiC, Ag, Cu, Co and Sn came out 0.5 to 1.2 J/m² too high. Pairs that reacted in the laboratory or were disputed were left out, though some are allowed here, such as Co on TiC. The angle was not scored, and the height is unchecked. Those six are all on the rock salt structure. Two that were found later, Cu on Mo₂C and Ag on Ti₂SnC, were missed by 0.1 and 0.2 J/m². The second was calculated to wet fully, so its value is just twice silver's surface energy. The other structures are unchecked, as are films of Sb, Bi and compounds.", "properties": {"work of adhesion": {"bar": "missed, with an error in a change of 1.30 J/m² where at most 0.45 was allowed, on 4 independent changes where 8 were needed", "least_change_taken_as_resolved": "1.5 J/m²"}}}, "caution": "Some of these results are doubtful; see the notes after them.", "work_of_adhesion_J_per_m2": 4.29, "work_to_part_J_per_m2": 4.29, "work_to_part_before_sides_relax_J_per_m2": 5.72, "work_to_part_by_PET_MAD_J_per_m2": 3.91, "contact_angle_degrees": 43, "metal_surface_energy_J_per_m2": 2.48, "ceramic_surface_energy_mean_of_both_faces_J_per_m2": 3.33, "first_layer_above_highest_ceramic_atom_angstrom": 1.49, "first_layer_to_nearest_ceramic_atom": {"Nb–V": {"least_angstrom": 2.35, "mean_angstrom": 2.67}, "Nb–C": {"least_angstrom": 2.2, "mean_angstrom": 2.84}}, "in_the_top_angstrom_of_a_cell_of_the_bare_face": "3 V and 2 C", "area_angstrom2": 89.2, "film_principal_strains": [0.0283, -0.0587], "angle_as_laid_between_film_shortest_in_plane_bond_and_face_shortest_repeat_degrees": 50.9, "k_mesh": [4, 2, 1], "crystals": ["V₂C is indexed in Pbcn, with a = 4.503 Å, b = 5.727 Å, c = 4.994 Å, as DFT relaxed it. It started from the Crystallography Open Database's entry 1533881, which PET-MAD relaxed first."], "structure_relaxed_by_PET_MAD": {"cell_angstrom": [[6.724, 0.0, 0.0], [0.693, 13.264, 0.0], [0.0, 0.0, 27.852]], "elements": ["V", "V", "V", "V", "V", "V", "C", "C", "C", "C", "V", "V", "V", "V", "C", "C", "C", "C", "V", "V", "V", "V", "V", "V", "V", "V", "V", "V", "V", "V", "C", "C", "C", "C", "V", "V", "V", "V", "C", "C", "C", "C", "V", "V", "V", "V", "V", "V", "V", "V", "V", "V", "V", "V", "C", "C", "C", "C", "V", "V", "V", "V", "C", "C", "C", "C", "V", "V", "V", "V", "V", "V", "Nb", "Nb", "Nb", "Nb", "Nb", "Nb", "Nb", "Nb", "Nb", "Nb", "Nb", "Nb", "Nb", "Nb", "Nb", "Nb", "Nb", "Nb", "Nb", "Nb", "Nb", "Nb", "Nb", "Nb", "Nb", "Nb", "Nb", "Nb", "Nb", "Nb", "Nb", "Nb", "Nb", "Nb", "Nb", "Nb", "Nb", "Nb", "Nb", "Nb", "Nb", "Nb", "Nb", "Nb", "Nb", "Nb", "Nb", "Nb"], "positions_angstrom": [[2.548, 0.775, 5.5], [6.256, 7.407, 5.5], [5.268, 0.414, 6.039], [2.252, 7.047, 6.039], [4.353, 5.203, 6.28], [1.338, 11.836, 6.28], [2.402, 5.074, 6.149], [6.11, 11.706, 6.149], [3.93, 1.931, 6.113], [0.915, 8.563, 6.113], [0.477, 4.966, 6.545], [4.186, 11.598, 6.545], [2.511, 3.2, 6.836], [6.22, 9.832, 6.836], [0.526, 3.021, 6.844], [4.234, 9.653, 6.844], [5.784, 6.359, 6.992], [2.768, 12.991, 6.992], [5.3, 2.971, 7.198], [2.284, 9.604, 7.198], [0.631, 1.109, 7.429], [4.34, 7.741, 7.429], [3.469, 0.838, 7.928], [0.453, 7.47, 7.928], [2.506, 5.711, 8.219], [6.215, 12.343, 8.219], [5.359, 5.434, 8.692], [2.343, 12.066, 8.692], [0.711, 3.531, 8.929], [4.42, 10.163, 8.929], [5.45, 3.458, 9.151], [2.435, 10.09, 9.151], [0.234, 0.142, 9.151], [3.943, 6.774, 9.151], [3.465, 3.301, 9.323], [7.174, 9.933, 9.323], [5.544, 1.527, 9.714], [2.558, 8.166, 9.699], [2.101, 4.678, 9.872], [5.788, 11.31, 9.867], [3.562, 1.385, 9.926], [0.588, 8.01, 9.906], [1.587, 1.284, 10.146], [5.346, 7.913, 10.147], [0.684, 6.023, 10.305], [4.363, 12.663, 10.299], [3.529, 5.763, 10.811], [7.184, 12.39, 10.81], [5.531, 4.015, 11.097], [2.497, 10.644, 11.101], [1.682, 3.719, 11.573], [5.374, 10.359, 11.58], [3.637, 1.82, 11.944], [0.775, 8.436, 11.912], [6.99, 5.11, 11.968], [3.89, 11.764, 11.94], [1.66, 1.757, 12.175], [5.521, 8.417, 12.164], [6.401, 1.573, 12.232], [3.552, 8.25, 12.274], [5.64, 6.462, 12.645], [2.423, 13.058, 12.666], [5.088, 2.977, 12.785], [2.109, 9.639, 12.79], [3.671, 6.351, 12.806], [7.183, 12.929, 12.83], [1.705, 6.222, 12.893], [5.22, 12.89, 12.899], [3.722, 4.386, 13.136], [0.572, 10.943, 13.192], [6.656, 4.028, 13.523], [3.592, 10.766, 13.546], [9.708, 22.062, 14.831], [12.544, 24.468, 15.478], [9.753, 17.799, 15.341], [11.36, 20.006, 14.989], [13.123, 22.114, 14.371], [9.071, 24.521, 15.473], [10.316, 13.387, 15.154], [12.037, 15.526, 14.826], [13.042, 17.938, 15.539], [7.986, 19.998, 15.146], [13.686, 13.392, 15.018], [8.914, 15.449, 14.406], [8.449, 22.336, 17.527], [10.515, 24.588, 17.723], [8.334, 17.959, 17.701], [9.991, 20.18, 17.564], [11.847, 22.318, 17.437], [13.896, 24.645, 17.724], [8.372, 13.584, 17.561], [10.065, 15.707, 17.488], [11.653, 17.936, 17.698], [13.357, 20.184, 17.576], [11.712, 13.587, 17.577], [13.468, 15.715, 17.518], [10.305, 22.388, 20.022], [12.101, 24.599, 20.022], [10.074, 17.966, 20.022], [11.87, 20.177, 20.022], [13.667, 22.388, 20.022], [8.739, 24.599, 20.022], [9.842, 13.545, 20.022], [11.639, 15.756, 20.022], [13.436, 17.966, 20.022], [8.508, 20.177, 20.022], [13.205, 13.545, 20.022], [8.277, 15.756, 20.022], [8.624, 22.388, 22.352], [10.42, 24.599, 22.352], [8.392, 17.966, 22.352], [10.189, 20.177, 22.352], [11.986, 22.388, 22.352], [13.782, 24.599, 22.352], [8.161, 13.545, 22.352], [9.958, 15.756, 22.352], [11.755, 17.966, 22.352], [13.551, 20.177, 22.352], [11.524, 13.545, 22.352], [13.32, 15.756, 22.352]]}, "structure_relaxed_by_DFT": {"cell_angstrom": [[6.724, 0.0, 0.0], [0.693, 13.264, 0.0], [0.0, 0.0, 27.852]], "elements": ["V", "V", "V", "V", "V", "V", "C", "C", "C", "C", "V", "V", "V", "V", "C", "C", "C", "C", "V", "V", "V", "V", "V", "V", "V", "V", "V", "V", "V", "V", "C", "C", "C", "C", "V", "V", "V", "V", "C", "C", "C", "C", "V", "V", "V", "V", "V", "V", "V", "V", "V", "V", "V", "V", "C", "C", "C", "C", "V", "V", "V", "V", "C", "C", "C", "C", "V", "V", "V", "V", "V", "V", "Nb", "Nb", "Nb", "Nb", "Nb", "Nb", "Nb", "Nb", "Nb", "Nb", "Nb", "Nb", "Nb", "Nb", "Nb", "Nb", "Nb", "Nb", "Nb", "Nb", "Nb", "Nb", "Nb", "Nb", "Nb", "Nb", "Nb", "Nb", "Nb", "Nb", "Nb", "Nb", "Nb", "Nb", "Nb", "Nb", "Nb", "Nb", "Nb", "Nb", "Nb", "Nb", "Nb", "Nb", "Nb", "Nb", "Nb", "Nb"], "positions_angstrom": [[2.548, 0.775, 5.5], [6.256, 7.407, 5.5], [5.268, 0.414, 6.039], [2.252, 7.047, 6.039], [4.353, 5.203, 6.28], [1.338, 11.836, 6.28], [2.402, 5.074, 6.149], [6.11, 11.706, 6.149], [3.93, 1.931, 6.113], [0.915, 8.563, 6.113], [0.477, 4.966, 6.545], [4.186, 11.598, 6.545], [2.511, 3.2, 6.836], [6.22, 9.832, 6.836], [0.526, 3.021, 6.844], [4.234, 9.653, 6.844], [5.784, 6.359, 6.992], [2.768, 12.991, 6.992], [5.3, 2.971, 7.198], [2.284, 9.604, 7.198], [0.631, 1.109, 7.429], [4.34, 7.741, 7.429], [3.469, 0.838, 7.928], [0.453, 7.47, 7.928], [2.506, 5.711, 8.219], [6.215, 12.343, 8.219], [5.359, 5.434, 8.692], [2.343, 12.066, 8.692], [0.711, 3.531, 8.929], [4.42, 10.163, 8.929], [5.45, 3.458, 9.151], [2.435, 10.09, 9.151], [0.234, 0.142, 9.151], [3.943, 6.774, 9.151], [3.465, 3.301, 9.323], [7.174, 9.933, 9.323], [5.55, 1.526, 9.707], [2.565, 8.165, 9.693], [2.1, 4.678, 9.865], [5.794, 11.316, 9.862], [3.567, 1.395, 9.914], [0.589, 8.02, 9.89], [1.577, 1.302, 10.119], [5.332, 7.927, 10.111], [0.677, 6.025, 10.277], [4.367, 12.668, 10.283], [3.527, 5.751, 10.8], [7.201, 12.381, 10.807], [5.539, 3.999, 11.084], [2.509, 10.644, 11.079], [1.676, 3.715, 11.563], [5.366, 10.354, 11.56], [3.647, 1.823, 11.903], [0.764, 8.441, 11.869], [6.985, 5.105, 11.941], [3.886, 11.754, 11.92], [1.668, 1.76, 12.162], [5.504, 8.414, 12.125], [6.406, 1.565, 12.233], [3.537, 8.232, 12.245], [5.643, 6.467, 12.596], [2.451, 13.076, 12.645], [5.087, 2.974, 12.764], [2.111, 9.616, 12.755], [3.675, 6.33, 12.776], [7.207, 12.923, 12.803], [1.701, 6.211, 12.858], [5.238, 12.87, 12.859], [3.718, 4.357, 13.097], [0.615, 10.94, 13.144], [6.65, 4.042, 13.521], [3.564, 10.742, 13.516], [9.657, 22.054, 14.8], [12.554, 24.439, 15.409], [9.749, 17.807, 15.306], [11.348, 20.006, 14.928], [13.125, 22.107, 14.307], [9.099, 24.545, 15.45], [10.359, 13.36, 15.092], [12.103, 15.505, 14.801], [13.019, 17.944, 15.523], [7.967, 19.982, 15.112], [13.709, 13.362, 14.971], [8.911, 15.436, 14.404], [8.444, 22.348, 17.476], [10.523, 24.591, 17.661], [8.358, 17.982, 17.639], [9.999, 20.194, 17.492], [11.859, 22.316, 17.385], [13.897, 24.652, 17.647], [8.389, 13.583, 17.49], [10.109, 15.707, 17.436], [11.654, 17.937, 17.66], [13.362, 20.173, 17.51], [11.721, 13.574, 17.49], [13.495, 15.709, 17.459], [10.315, 22.391, 19.931], [12.111, 24.602, 19.931], [10.084, 17.97, 19.931], [11.88, 20.18, 19.931], [13.677, 22.391, 19.931], [8.749, 24.602, 19.931], [9.852, 13.548, 19.931], [11.649, 15.759, 19.931], [13.446, 17.97, 19.931], [8.518, 20.18, 19.931], [13.215, 13.548, 19.931], [8.287, 15.759, 19.931], [8.634, 22.391, 22.261], [10.43, 24.602, 22.261], [8.402, 17.97, 22.261], [10.199, 20.18, 22.261], [11.996, 22.391, 22.261], [13.792, 24.602, 22.261], [8.171, 13.548, 22.261], [9.968, 15.759, 22.261], [11.765, 17.97, 22.261], [13.561, 20.18, 22.261], [11.534, 13.548, 22.261], [13.33, 15.759, 22.261]]}, "notes_on_the_results": {"warnings": ["The first layer's atoms have moved sideways against one another by 0.5 Å in rms, so that layer has turned or rearranged under the rest of the film, and the results are for that structure. In PET-MAD this placing takes 3.91 J/m² to part, against a median of 3.91 for all 16."]}, "run_times": ["search of a film's placings with PET-MAD (120 atoms): 66 s on 16 vCPUs (AMD EPYC).", "r²SCAN+rVV10 relaxation of a slab, 5 runs (48 to 120 atoms): 48 to 435 s each on 16 vCPUs (AMD EPYC)."]}